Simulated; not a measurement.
{"formula": "Mg2AlCr3S8", "space_group": "R-3m", "property": "effective masses", "method": {"name": "r²SCAN without spin–orbit coupling or phonons, as the bare bands' conductivity masses, averaged over each edge's carriers at 300 K", "program": "The DFT code and BoltzTraP2 26.3.1", "known_error": "We have no test on magnets or on bands as narrow as its holes', whose masses depend strongly on the functional, and whose real carriers often hop as small polarons."}, "notes": ["A carrier's mass is the harmonic mean over directions.", "The distance to the next band is the least at one k-point, among the states within 0.1 eV of the edge.", "The moments are held in their order, which a real crystal may have lost at 300 K. Another order, even of nearly the same energy, can halve or double a heavy mass.", "The remaining notes are on the crystal's structure and ground state.", "r²SCAN can choose the wrong magnetic order, or give one to a crystal that really has none."], "caution": "The crystal's structure or ground state is in some doubt; see the notes after the results.", "values": {"electron_mass_mₑ": 1.4, "electron_masses_by_direction_mₑ": {"in the ab plane": 0.93, "along c": 13}, "electron_density_of_states_mass_mₑ": 5.1, "effective_density_of_conduction_states_at_300_K_per_cm3": 2.9e+20, "distance_to_the_next_conduction_band_of_its_spin_eV": 0.01, "hole_mass_mₑ": 4.0, "hole_masses_by_direction_mₑ": {"in the ab plane": 4.4, "along c": 3.4}, "hole_density_of_states_mass_mₑ": 10, "effective_density_of_valence_states_at_300_K_per_cm3": 8e+20, "distance_to_the_next_valence_band_of_its_spin_eV": 0.0}, "structure": {"cell": {"a": 7.209, "c": 17.569}, "sites": [["Mg", "6c", 0, 0, 0.3759], ["Al", "3a", 0, 0, 0], ["Cr", "9d", 0.5, 0, 0.5], ["S", "6c", 0, 0, 0.2377], ["S", "18h", 0.1499, 0.8501, 0.0872]], "relaxed_in": "r²SCAN", "starting_structure": "a calculated one from the Materials Project"}, "ground_state": {"method": "r²SCAN", "program": "dft", "energy_above_hull_meV_per_atom": 1, "magnetic_order": "antiferromagnetic"}, "notes_on_the_results": {"notes": ["The magnetic cell is twice as large as the crystal's primitive cell. That folds the bands, so the next band can be the same one, brought from another wavevector.", "The remaining notes are on the crystal's structure and ground state.", "Without a U, the gap in r²SCAN of a compound with moments on an open d shell can be several times too narrow."]}, "run_times": {"this_property": ["r²SCAN single point with band energies, 7 runs (28 atoms, 98 k-points, spin-polarised): from 14 s (bands at 2 k-points) to 2.0 min (bands at 320 k-points) on 16 vCPUs (AMD EPYC), summing to 7.8 min.", "BoltzTraP2, band interpolation and Boltzmann transport (28 atoms, 26 bands, 468 irreducible k-points): 15 s on 4 vCPUs (AMD EPYC).", "Together these used 2.1 vCPU-hours."]}}